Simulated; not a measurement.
{"formula": "PrAlO3", "space_group": "R-3c", "property": "the elastic constants, and the bulk, shear and Young's moduli, in a hybrid", "method": {"name": "small strains in a hybrid, starting from the crystal as relaxed in HSEsol", "program": "dft", "run_in": "HSEsol", "as_run": ["The DFT code strained the relaxed crystal in HSEsol. Its stresses are corrected for a coarse k-mesh by runs of r²SCAN."], "in_general": "The crystal is strained slightly along each independent direction, in the hybrid that relaxed it and its own magnetic order. Each cell's atoms are relaxed on a coarse k-mesh, and r²SCAN's change of stress on a fine one corrects for that, except in a magnetic or correlated insulator, or where a strain nearly closes r²SCAN's gap. The moduli are Hill's means at 0 K. The DFT code relaxes the crystal and each strained cell's atoms, and gives the stresses. Our own scripts combine them and fit the constants.", "caveats": ["Our PAW files hold the 4f electrons of Pr in the core, as those of a trivalent ion, so its 4f moments and levels are left out unless a method treats that shell by name."]}, "notes": ["The DFT code strained the relaxed crystal in HSEsol. Its stresses are corrected for a coarse k-mesh by runs of r²SCAN."], "structure": {"cell": {"a": 5.308, "c": 12.87}, "sites": [["Pr", "6a", 0, 0, 0.25], ["Al", "6b", 0, 0, 0], ["O", "18e", 0.4576, 0, 0.25]], "relaxed_in": "HSEsol", "starting_structure": "a calculated one from the Materials Project"}, "values": {"bulk_modulus_in_GPa": 215, "shear_modulus_in_GPa": 126, "Young's_modulus_in_GPa": 317}, "notes_on_the_results": {"notes": ["Elastic constants in GPa (atoms relaxed under strains of about 1%, x along a and y in the plane of a and b): C₁₁ = 380, C₁₂ = 149, C₁₃ = 108, C₃₃ = 447, C₄₄ = 135, C₁₄ = 39.2.", "A polycrystal, by Hill's mean: bulk modulus 215 GPa, shear modulus 126 GPa, Young's modulus 317 GPa, Poisson's ratio 0.25.", "Held at the hybrid's lattice and not its own, and with its atoms relaxed, r²SCAN gives a bulk modulus of 230 GPa and a shear modulus of 131 GPa."]}, "run_times": {"this_calculation": ["r²SCAN relaxation in a fixed cell for the elastic constants (10 atoms, 6×6×6 k-mesh, 4 steps): 43 s on 4 vCPUs (Intel Xeon).", "r²SCAN relaxation in a fixed cell for the elastic constants, 4 runs (10 atoms, 6×6×6 k-mesh): from 10 s (7 steps) to 18 s (12 steps) on 16 vCPUs (AMD EPYC), summing to 52 s.", "HSEsol relaxation in a fixed cell for the elastic constants, 4 runs (10 atoms, 3×3×3 k-mesh): from 17 s to 33 s (both of those: 3 steps) on 16 vCPUs, summing to 1.7 min.", "r²SCAN single point for the elastic constants, 8 runs (10 atoms): from 2 s (3×3×3 k-mesh) to 17 s (6×6×6 k-mesh) on 4 vCPUs, summing to 52 s.", "Together these used 47 vCPU-minutes."]}}